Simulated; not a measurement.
{"step": "CH3CHNHCH3* → CH3CNHCH3* + H*", "face": "Ir(111)", "about": "Part of a network of reactions for the thermal atomic layer deposition of Ir on itself. The slab was cut from the crystal at rev-vdW-DF2's lattice (a = 3.859 Å), and is 11.1 Å thick, with its lowest 67% of atoms held. In rev-vdW-DF2's tests of this slab with Cl, CO and an adatom, a finer k-mesh than the energies' moved an energy of adsorption by up to 0.02 eV (1.0%), a wider cell (where the site was the same) by 0.05 eV (2.3%), and more held layers by 0.06 eV (2.9%), where the percentages are of those energies' mean size.", "method": "Plane-wave PAW DFT in our DFT code. rev-vdW-DF2 made the structures and vibrations, from starts that learned potentials proposed, and r²SCAN+rVV10, optB88-vdW and RPBE are single points on those structures. optB88-vdW is close kin to rev-vdW-DF2, so their agreement shows little, and RPBE has no dispersion, so it binds large fragments too weakly. A star marks what is adsorbed. Each fragment is alone in its cell on a clean face, where a film that grows is crowded and rough. Energies are electronic, with no zero-point energy unless they say so. The slab is Ir96, with its lowest 64 atoms held, in a cell of 1.03 nm² by 30 Å, with a dipole correction. Its k-mesh is 2×2 shifted for structures and 3×3 shifted for energies, which are extrapolated from a Gaussian smearing of 0.2 eV. Each energy had a search for lower electronic states. rev-vdW-DF2's also tested for a magnet, and the other methods have spin only where it found one. Wavenumbers are with the slab held still, so by the reduced mass the stretch of a bond to one of its atoms is too low, by up to about half where that atom is much the lighter. Reactants and products are each at their lowest found, and apart, from runs that aren't among those timed here. Atoms count as bonded within 1.22 times the sum of their covalent radii plus 0.1 Å, and hollows of different stacking aren't told apart.", "search": "The learned potential PET-MAD began 18 scans and 40 guesses with the bonds half made, and refined the lowest, which it also tried at 24 other places. Another learned potential climbed from 32 copies of the lowest tops. DFT tried 1 of the lowest paths, and a lower one may exist. Moves between sites and conformers are taken to be faster than the step. One calculator jumped between all these structures, which is the likely cause of any warning on its trajectory's energy.", "known_errors": ["Against 15 barriers of small molecules on Ru, Rh, Ir and NiAl, derived from measurements (three are those of functionals that match molecular beams, one of them RPBE), the mean absolute error was 0.41 eV (46% of the mean size) in rev-vdW-DF2, 0.50 (55%) in r²SCAN+rVV10, 0.35 (39%) in optB88-vdW and 0.16 (18%) in RPBE. On average rev-vdW-DF2 put the 7 from the gas 0.56 eV (77%) too low, the 5 splittings on the surface 0.29 eV (31%) too low and the 3 recombinations 0.28 eV (22%) too high. In rev-vdW-DF2, 29 differences between them of over 0.2 eV (0.87 on average) were 58% off, and 86% had the right sign. So rev-vdW-DF2 missed our pass mark (0.2 eV and 25%, with differences under 50% off and 85% right in sign). RPBE met it. Trends between faces are barely tested. No measured case had a halogen, a precursor or a large ligand, or was on Mo or a silicide.", "A random 162 steps were searched again on PET-MAD alone, about three times as hard and from another seed. In rev-vdW-DF2 its top was over 0.1 eV lower (about 14% of a typical barrier) in 24, and that much higher in 11. Only 10 of the lower ones were converged saddles that lead to the products, and those were at most 0.5 eV lower.", "As a test of the program alone, VASP made r²SCAN+rVV10 single points on the same structures for 1099 steps of smaller fragments without spin. Its barriers differed from our DFT code's by a mean 0.004 eV (0.6% of their mean size), and by at most 0.03."], "outcome": "The top is a saddle that was converged on DFT's forces, with a negative curvature along its mode. DFT relaxations from its two sides gave the structures before and after it. Those could stop at 0.05 eV/Å, so either may be a shelf and no true minimum.", "top_above_the_reactants_eV": {"rev-vdW-DF2": 0.46, "r²SCAN+rVV10": 0.4, "optB88-vdW": 0.57, "RPBE": 0.58, "range": "0.18 eV, 36% of their mean size (0.17 eV without RPBE)"}, "reaction_energy_eV": {"rev-vdW-DF2": -0.24, "r²SCAN+rVV10": -0.31, "optB88-vdW": -0.16, "RPBE": -0.11, "range": "0.20 eV, 98% of their mean size (0.15 eV without RPBE)", "signs": "agree"}, "rates": {"about": "By transition-state theory, at kT/h over the highest in free energy of the top and the two sides, with no tunnelling, diffusion or count of equivalent paths. Where two fragments meet, a constant is per site, and is to be multiplied by both coverages. The adsorbate's atoms vibrate harmonically on a rigid slab, with imaginary modes and those under 50 cm⁻¹ raised to that, which understates the entropy of what is loosely bound.", "°C": [200, 300, 400], "forward": {"rev-vdW-DF2_zero_point_change_to_the_top_eV": -0.16, "rev-vdW-DF2_prefactor_over_the_top_at_300_°C_per_s": "5.0e+12", "log10_rate_constant_per_s": {"rev-vdW-DF2": [9.3, 10.0, 10.5], "r²SCAN+rVV10": [10.0, 10.5, 10.9], "optB88-vdW": [8.2, 9.0, 9.6], "RPBE": [8.1, 9.0, 9.6], "range": [1.9, 1.5, 1.3], "range_without_RPBE": [1.8, 1.5, 1.3]}}, "backward": {"rev-vdW-DF2_zero_point_change_to_the_top_eV": -0.01, "rev-vdW-DF2_prefactor_over_the_top_at_300_°C_per_s": "5.7e+12", "log10_rate_constant_per_s": {"rev-vdW-DF2": [5.3, 6.6, 7.6], "r²SCAN+rVV10": [5.2, 6.5, 7.5], "optB88-vdW": [5.0, 6.4, 7.3], "RPBE": [5.4, 6.7, 7.6], "range": [0.4, 0.3, 0.3], "range_without_RPBE": [0.3, 0.2, 0.3]}}}, "in_rev-vdW-DF2": {"apart": {"CH3CHNHCH3*": "C to 1 Ir; N to 1 Ir", "CH3CNHCH3*": "C to 2 Ir; N to 1 Ir", "H*": "H to 1 Ir"}, "along_the_path": {"before": {"eV_against_the_top_on_the_structures_mesh": -0.43, "parting_C5–H6_Å": 1.1, "bonded": "C to 1 Ir; N to 1 Ir"}, "top": {"eV_against_the_top_on_the_structures_mesh": 0.0, "parting_C5–H6_Å": 1.45, "bonded": "C to 2 Ir; H to 1 Ir; N to 1 Ir"}, "after": {"eV_against_the_top_on_the_structures_mesh": -0.62, "parting_C5–H6_Å": 2.85, "bonded": "C to 2 Ir; H to 2 Ir; N to 1 Ir"}}, "at_the_top": {"bonds_to_the_slab_Å": {"C5–Ir(s)": [2.09, 2.26], "H6–Ir(s)": [1.67], "N7–Ir(s)": [2.14]}, "own_bonds_Å": {"C1–C5": 1.52, "C5–N7": 1.49, "N7–C9": 1.48}, "bader_charge_e": 0.03, "bader_charges_e": {"C1": 0.03, "C5": 0.08, "N7": -0.92, "C9": 0.28}, "work_function_eV": {"clean": 5.75, "with_it": 4.4}, "d_band_centre_of_the_bonded_atoms_when_clean_eV": -2.13, "largest_move_of_a_slab_atom_Å": 0.14, "wavenumbers_cm-1": "608i 114 146 176 208 221 270 285 331 386 516 611 711 784 939 989 1000 1040 1066 1123 1134 1345 1350 1385 1410 1417 1427 1437 1970 2918 2937 2983 3011 3013 3040 3285", "structure_Å": "C1 0.00 0.00 2.99; H2 -0.94 -0.49 2.71; H3 0.69 -0.78 3.36; H4 -0.21 0.71 3.81; C5 0.62 0.68 1.78; H6 -0.32 1.78 1.79; N7 1.88 1.41 2.07; H8 2.58 0.72 2.36; C9 1.84 2.51 3.06; H10 1.57 2.13 4.05; H11 2.83 2.98 3.09; H12 1.11 3.27 2.73; Ir(s) 0.96 -0.52 0.10; Ir(s) -0.42 1.84 0.13; Ir(s) 2.39 1.86 0.04"}}, "run_times": ["a search for a fragment's poses with the learned potential PET-MAD (108 atoms): 685 s on 16 vCPUs (Intel Xeon).", "a search for a step's saddles with the learned potential PET-MAD (108 atoms): 948 s on 16 vCPUs (Intel Xeon).", "rev-vdW-DF2 search for a saddle and its ends in our DFT code, with the learned potential PET-MAD choosing the steps (108 atoms): 716 s on 16 vCPUs (Intel Xeon).", "rev-vdW-DF2 relaxation of a slab in our DFT code (96 atoms): 58 s on 16 vCPUs (AMD EPYC).", "rev-vdW-DF2 single point on a slab in our DFT code, with a search for lower electronic states, 3 runs (96 to 108 atoms): 37 to 603 s each on 16 vCPUs (AMD EPYC).", "r²SCAN+rVV10 single point on a slab in our DFT code, with a search for lower electronic states, 2 runs (96 to 108 atoms): 276 to 459 s each on 16 vCPUs (AMD EPYC, Intel Xeon).", "optB88-vdW single point on a slab in our DFT code, with a search for lower electronic states, 2 runs (96 to 108 atoms): 70 to 99 s each on 16 vCPUs (AMD EPYC).", "RPBE single point on a slab in our DFT code, with a search for lower electronic states, 2 runs (96 to 108 atoms): 52 to 64 s each on 16 vCPUs (AMD EPYC).", "searches for saddles and their ends with a learned potential, and not DFT (108 atoms): 24 s on one shared H100.", "rev-vdW-DF2 force constants of an adsorbate by finite differences in our DFT code, 2 runs (108 atoms): 1,321 to 2,013 s each on 16 vCPUs (Intel Xeon)."]}